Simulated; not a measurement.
{"material": "amorphous SiO₂/largely crystalline HfO₂ with an oxide layer of 50% Cs and 50% Sc", "family": "dipole layers between amorphous silica and largely crystalline hafnia", "design": {"dopant": "Cs", "codopant": "Sc", "share": 50}, "added_cations_1e14_per_cm2": {"Cs": 3.63, "Sc": 3.63}, "method": "Learned potentials made this structure. NEP89 quenched the two films, and PET-MAD relaxed them, and then, with every mass set to 25 u, melted the middle of the stack at 5000 K, held it at 3200 K for 4.5 ps, cooled it to 1400 K in 9 ps and then to 100 K, and relaxed it. r²SCAN at 500 eV (PAW, Γ point, dipole correction) then relaxed it for up to 12 steps, towards 0.12 eV/Å. Atoms tagged 0 stayed where the potentials put them, and those tagged 2 moved as one body. The undoped stacks' and crystalline oxides' values were calculated beforehand in the DFT code, with the same PAW files. A threshold shift is the vacuum step of a blank, which is the same stack with a layer of HfO₂, less this stack's.", "check_against_measurements": "This method missed its check: for six elements, differences between mean shifts were 0.32 V off, where 0.25 was allowed and predicting no change gives 0.44. That supports a large change's direction, and not its size. The other quantities are unchecked. No measured shift was compared for Cs. Measured with Sc alone, in other stacks: −0.05 V for a whole film of its oxide, with fixed charge taken out (Adachi et al., ECS Transactions 11(4), 157, 2007).", "limits": "There is no silicon channel, gate metal or fixed charge, and the layer was put at the interface by hand. The potentials have no explicit long-range electrostatics. PET-MAD's energies favour large dipoles more than r²SCAN's do, so it probably exaggerates differences between layers. The slab's free faces can set its gap. The melt's height is fixed by an assumed volume for each oxide, which the added thickness mostly repeats.", "note": "This is one small glass. Its step scatters from glass to glass by 0.6 to 1.2 V, depending on the layer, so only the mean of many is a prediction. A state's shares are as the DFT code divides it among the atoms, and another division would give other shares.", "zero_of_the_shifts": "The blank only adds HfO₂ to HfO₂, which should shift nothing, yet its vacuum step lies 0.26 ± 0.05 V from that of the stack with no layer, for an unknown cause. So the zero of these shifts is unsure by about that much, and those from the blank were mostly more negative than the measured ones.", "threshold_shift_of_all_cells_V": {"mean": -1.004, "standard_error": 0.094, "cells": 127, "mean_from_the_stack_with_no_layer": -0.738}, "r2SCAN": {"vacuum_step_hafnia_less_silica_eV": -0.759, "slab_gap_eV": 3.712, "highest_filled_state_shares": {"O": 0.92, "Si": 0.03, "Hf": 0.0, "Sc": 0.01, "Cs": 0.04}, "lowest_empty_state_shares": {"O": 0.39, "Si": 0.0, "Hf": 0.6, "Sc": 0.0, "Cs": 0.0}, "threshold_shift_V": -0.015, "largest_force_left_eV_per_angstrom": 0.082, "dopants": {"Cs": {"effective_coordination_number": 6.71, "oxygen_bond_angstrom": 3.185, "share_of_its_oxygens_on_Si": 0.74, "share_of_its_oxygens_on_Hf": 0.39}, "Sc": {"effective_coordination_number": 4.58, "oxygen_bond_angstrom": 2.07, "share_of_its_oxygens_on_Si": 0.33, "share_of_its_oxygens_on_Hf": 0.89}}, "Si_O_Si_bridges": 43, "oxygens_on_one_Si": 11, "O_O_bonds": 0}, "structure_from_the_learned_potentials": {"cell_angstrom": [10.5, 10.5, 30.0], "elements": "O O O O O O Si O O O O Si O Si O O O O O O Si Si O O O Si O O Si Si O O Si O O O Si Si O O O Si O Si O Si O O O O O Si Si Si O O Si Si O Si O Si O Si O O O Si O O O Si O O O Hf O O O Hf Hf Hf O O O Hf Hf O O O O O O O O O O O Hf O O Hf O Hf O Hf O O Hf Hf O O Hf O O Hf Hf Hf O O O O O Hf Hf Hf O O O O O O Hf O O O Hf Hf O O Hf Hf O O O Sc O O O O O Sc Sc Sc Cs Cs O Cs O Cs", "tags": "1000110101101101010001000110101111010011010010111001100011011011001000101211222212112122121222211111122121122121211221122221211112122112111222121111111111111111", "positions_angstrom": [[3.535, 6.208, 17.255], [0.661, 9.747, 8.396], [6.392, 0.08, 6.131], [7.056, 6.276, 8.021], [1.427, 9.869, 11.027], [6.776, 4.048, 9.827], [3.548, 4.322, 8.643], [0.292, 6.381, 13.09], [1.014, 5.761, 5.773], [2.652, 8.043, 9.765], [5.609, 8.545, 13.475], [2.032, 4.522, 6.072], [7.568, 7.896, 11.754], [6.792, 10.26, 9.968], [0.21, 8.219, 6.278], [8.777, 2.236, 9.718], [8.786, 9.761, 7.121], [3.616, 5.52, 9.698], [6.623, 9.384, 8.545], [3.448, 2.837, 9.29], [7.683, 5.137, 8.952], [5.935, 8.272, 11.969], [4.848, 4.446, 7.674], [6.923, 8.059, 6.196], [3.56, 4.6, 5.42], [10.149, 6.372, 9.758], [8.662, 5.81, 10.007], [0.083, 6.417, 8.185], [1.921, 9.533, 9.524], [8.781, 2.547, 8.145], [8.337, 9.968, 10.395], [2.617, 6.246, 11.952], [2.003, 6.778, 16.883], [4.904, 7.233, 11.185], [0.452, 0.403, 6.018], [1.418, 9.624, 13.803], [10.4, 6.648, 6.574], [6.131, 1.59, 6.699], [6.9, 2.59, 14.316], [9.994, 7.87, 10.382], [1.228, 3.154, 5.623], [1.189, 5.421, 12.161], [7.602, 1.926, 7.258], [0.953, 1.858, 6.584], [0.63, 5.411, 10.616], [5.069, 4.354, 6.067], [8.324, 4.887, 14.196], [5.756, 9.626, 11.027], [7.896, 3.127, 12.024], [2.431, 1.623, 7.194], [10.278, 2.245, 7.638], [0.702, 10.207, 12.42], [7.458, 2.722, 10.548], [3.51, 1.493, 8.386], [5.62, 2.829, 5.747], [5.017, 1.381, 7.852], [8.886, 8.695, 11.243], [8.121, 3.363, 13.679], [8.871, 6.285, 6.088], [3.433, 6.826, 10.638], [0.611, 1.308, 12.44], [7.275, 6.494, 6.429], [9.637, 2.71, 14.018], [0.689, 2.52, 13.566], [2.263, 4.556, 7.684], [8.531, 4.134, 8.014], [6.509, 1.38, 10.272], [10.399, 9.663, 6.951], [6.222, 5.468, 5.674], [3.064, 0.186, 9.195], [1.802, 7.251, 18.656], [7.186, 9.444, 7.01], [4.001, 6.771, 20.795], [4.026, 10.327, 24.567], [4.429, 9.163, 19.687], [9.136, 8.046, 20.491], [9.262, 2.681, 22.566], [7.522, 7.887, 24.522], [7.528, 10.33, 24.57], [5.773, 3.928, 24.15], [5.782, 2.795, 20.378], [7.524, 1.27, 23.045], [3.41, 0.186, 17.04], [7.551, 1.508, 20.924], [4.023, 2.634, 24.517], [0.802, 7.725, 14.477], [4.028, 6.515, 23.044], [9.275, 0.151, 22.756], [1.283, 3.9, 12.805], [4.022, 5.078, 24.575], [7.368, 9.248, 20.327], [2.268, 2.674, 22.565], [0.528, 5.074, 24.58], [9.27, 7.928, 22.564], [5.777, 0.152, 22.753], [9.236, 7.08, 18.742], [0.485, 4.157, 20.745], [5.83, 1.197, 18.922], [2.285, 3.13, 20.506], [7.567, 6.708, 20.873], [0.482, 1.609, 20.914], [5.777, 9.18, 24.142], [5.771, 2.678, 22.562], [4.171, 5.457, 19.061], [7.523, 5.079, 24.579], [9.242, 3.041, 20.471], [7.626, 5.599, 16.943], [0.518, 2.632, 24.52], [9.272, 3.929, 24.154], [5.784, 7.969, 20.464], [5.776, 5.399, 22.76], [4.002, 1.506, 20.855], [7.525, 6.518, 23.05], [4.134, 4.027, 20.658], [8.049, 9.717, 17.472], [2.278, 9.176, 24.143], [0.529, 6.512, 23.047], [7.696, 0.325, 19.092], [2.281, 4.664, 19.104], [2.284, 7.924, 22.558], [7.517, 2.636, 24.523], [4.032, 7.885, 24.515], [9.276, 5.402, 22.768], [0.573, 0.699, 19.06], [4.024, 1.266, 23.042], [0.477, 5.627, 19.179], [0.457, 6.991, 20.86], [9.205, 1.701, 18.912], [5.859, 6.779, 18.888], [0.533, 7.883, 24.514], [2.043, 9.965, 19.697], [2.276, 5.396, 22.757], [9.276, 9.181, 24.148], [9.832, 9.608, 19.465], [5.73, 4.188, 18.706], [0.526, 10.323, 24.573], [7.475, 5.418, 18.902], [3.78, 0.446, 18.994], [7.443, 4.013, 20.538], [2.273, 0.148, 22.754], [0.524, 1.264, 23.047], [2.274, 3.928, 24.15], [1.442, 8.4, 16.446], [5.777, 7.927, 22.558], [9.572, 7.67, 15.518], [9.804, 8.74, 17.378], [9.78, 9.361, 12.469], [1.621, 1.908, 14.739], [0.609, 5.788, 17.061], [2.15, 6.508, 15.172], [0.296, 0.138, 17.104], [1.836, 0.179, 15.883], [9.145, 5.662, 15.828], [2.388, 8.126, 20.334], [8.015, 0.022, 14.644], [5.066, 5.106, 14.672], [9.313, 4.454, 18.898], [4.481, 1.219, 12.824], [2.232, 1.928, 18.864], [5.422, 8.423, 16.371]]}, "structure_after_r2SCAN": {"cell_angstrom": [10.5, 10.5, 30.0], "elements": "O O O O O O Si O O O O Si O Si O O O O O O Si Si O O O Si O O Si Si O O Si O O O Si Si O O O Si O Si O Si O O O O O Si Si Si O O Si Si O Si O Si O Si O O O Si O O O Si O O O Hf O O O Hf Hf Hf O O O Hf Hf O O O O O O O O O O O Hf O O Hf O Hf O Hf O O Hf Hf O O Hf O O Hf Hf Hf O O O O O Hf Hf Hf O O O O O O Hf O O O Hf Hf O O Hf Hf O O O Sc O O O O O Sc Sc Sc Cs Cs O Cs O Cs", "tags": "1000110101101101010001000110101111010011010010111001100011011011001000101211222212112122121222211111122121122121211221122221211112122112111222121111111111111111", "positions_angstrom": [[2.914, 6.529, 16.959], [0.661, 9.747, 8.396], [6.392, 0.08, 6.131], [7.056, 6.276, 8.021], [1.326, 10.036, 10.97], [6.713, 4.077, 9.768], [3.548, 4.322, 8.643], [0.016, 6.635, 12.77], [1.014, 5.761, 5.773], [2.554, 8.073, 9.804], [5.463, 8.638, 13.353], [2.032, 4.522, 6.072], [7.448, 7.938, 11.648], [6.705, 10.309, 9.93], [0.21, 8.219, 6.278], [8.714, 2.268, 9.726], [8.786, 9.761, 7.121], [3.56, 5.52, 9.703], [6.623, 9.384, 8.545], [3.448, 2.837, 9.29], [7.683, 5.137, 8.952], [5.814, 8.315, 11.872], [4.848, 4.446, 7.674], [6.923, 8.059, 6.196], [3.56, 4.6, 5.42], [10.097, 6.422, 9.727], [8.646, 5.792, 10.027], [0.083, 6.417, 8.185], [1.886, 9.57, 9.526], [8.781, 2.547, 8.145], [8.243, 10.066, 10.398], [2.527, 6.288, 11.963], [1.394, 7.097, 16.596], [4.826, 7.248, 11.112], [0.452, 0.403, 6.018], [1.212, 9.873, 13.674], [10.4, 6.648, 6.574], [6.131, 1.59, 6.699], [6.594, 2.792, 14.317], [9.858, 7.95, 10.245], [1.228, 3.154, 5.623], [1.03, 5.583, 12.106], [7.602, 1.926, 7.258], [0.953, 1.858, 6.584], [0.645, 5.5, 10.514], [5.069, 4.354, 6.067], [8.024, 5.066, 14.046], [5.634, 9.674, 10.94], [7.647, 3.13, 12.007], [2.431, 1.623, 7.194], [10.278, 2.245, 7.638], [0.506, 10.409, 12.294], [7.354, 2.746, 10.502], [3.51, 1.493, 8.386], [5.62, 2.829, 5.747], [5.017, 1.381, 7.852], [8.768, 8.732, 11.155], [7.826, 3.514, 13.642], [8.871, 6.285, 6.088], [3.34, 6.83, 10.639], [0.257, 1.49, 12.29], [7.275, 6.494, 6.429], [9.34, 2.869, 13.959], [0.364, 2.699, 13.448], [2.263, 4.556, 7.684], [8.531, 4.134, 8.014], [6.406, 1.42, 10.191], [10.399, 9.663, 6.951], [6.222, 5.468, 5.674], [3.064, 0.186, 9.195], [1.217, 7.586, 18.366], [7.186, 9.444, 7.01], [3.321, 7.187, 20.484], [3.328, 10.782, 24.21], [3.704, 9.58, 19.436], [8.441, 8.489, 20.129], [8.564, 3.135, 22.208], [6.824, 8.342, 24.164], [6.83, 10.784, 24.213], [5.075, 4.383, 23.792], [5.098, 3.211, 20.024], [6.827, 1.724, 22.687], [2.95, 0.467, 16.744], [6.878, 1.933, 20.554], [3.326, 3.089, 24.16], [0.261, 8.027, 14.192], [3.33, 6.969, 22.686], [8.577, 0.605, 22.399], [0.992, 4.074, 12.75], [3.325, 5.532, 24.218], [6.664, 9.669, 19.913], [1.57, 3.129, 22.207], [-0.17, 5.529, 24.222], [8.572, 8.383, 22.207], [5.079, 0.606, 22.395], [8.583, 7.525, 18.381], [-0.21, 4.575, 20.418], [5.149, 1.625, 18.575], [1.591, 3.51, 20.145], [6.886, 7.146, 20.517], [-0.201, 2.036, 20.539], [5.08, 9.634, 23.785], [5.073, 3.132, 22.204], [3.47, 5.871, 18.795], [6.825, 5.534, 24.222], [8.553, 3.458, 20.106], [6.923, 6.009, 16.63], [-0.18, 3.087, 24.163], [8.574, 4.384, 23.797], [5.1, 8.399, 20.126], [5.079, 5.853, 22.402], [3.308, 1.931, 20.511], [6.827, 6.972, 22.692], [3.442, 4.427, 20.335], [7.383, 10.127, 17.102], [1.581, 9.631, 23.785], [-0.169, 6.966, 22.69], [7.022, 0.76, 18.7], [1.592, 5.031, 18.779], [1.586, 8.378, 22.2], [6.82, 3.09, 24.165], [3.334, 8.34, 24.158], [8.578, 5.856, 22.41], [-0.114, 1.123, 18.674], [3.327, 1.72, 22.685], [-0.19, 6.038, 18.895], [-0.239, 7.438, 20.516], [8.529, 2.137, 18.52], [5.157, 7.19, 18.569], [-0.164, 8.337, 24.157], [1.336, 10.372, 19.317], [1.579, 5.851, 22.4], [8.578, 9.635, 23.79], [9.123, 10.064, 19.123], [5.032, 4.602, 18.37], [-0.172, 10.778, 24.216], [6.766, 5.836, 18.586], [3.116, 0.844, 18.678], [6.752, 4.438, 20.198], [1.575, 0.603, 22.396], [-0.174, 1.719, 22.69], [1.576, 4.382, 23.792], [0.892, 8.708, 16.153], [5.08, 8.381, 22.2], [9.016, 7.99, 15.21], [9.13, 9.152, 17.039], [9.676, 9.389, 12.388], [1.342, 2.098, 14.565], [-0.024, 6.145, 16.793], [1.536, 6.762, 14.913], [-0.309, 0.455, 16.755], [1.364, 0.364, 15.66], [8.58, 6.01, 15.686], [1.718, 8.57, 20.016], [7.524, 0.172, 14.225], [4.598, 4.934, 14.926], [8.626, 4.897, 18.554], [4.155, 1.391, 12.624], [1.569, 2.312, 18.481], [4.809, 8.665, 16.043]]}, "run_times": ["melt and quench of 2 cells with the learned potential PET-MAD, 64 runs (160 atoms): 2,066 to 4,854 s each on 4 vCPUs (AMD EPYC, Intel Xeon).", "r²SCAN relaxation, 127 runs (160 atoms): 124 to 1,353 s each on 16 vCPUs (AMD EPYC, Intel Xeon).", "HSE06 single point, 4 runs (160 atoms): 469 to 1,361 s each on 16 vCPUs (AMD EPYC, Intel Xeon)."]}